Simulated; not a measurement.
{"formula": "SrTeS3", "space_group": "Pna2_1", "property": "large polarons", "method": {"name": "r²SCAN+rVV10, by Fröhlich's model and Feynman's solution of it, from the band masses, the Born charges and the vibrations at Γ, with the response to a field in r²SCAN", "program": "dft", "known_error": "In our tests on six simple semiconductors and halides, the electrons' coupling lay within 20% of the value that follows from measurements in five (listed by Devreese, arXiv:cond-mat/0004497) and was half of it in CuCl (whose measured phonon we took from memory), and holes, edges of d or f bands and compounds of Pb, Bi or Po weren't tested."}, "notes": ["Spin–orbit coupling is left out. Where an edge is made of the levels of Te, other than s levels, it can change that carrier's mass severalfold, and the other values change with the mass.", "Masses are in electron masses, at the polar phonons' energy from each band edge, and α is the Fröhlich coupling. The model leaves out short-range forces, which can trap a carrier whatever its α.", "The remaining notes are on the crystal's structure and ground state.", "The gap in r²SCAN+rVV10 is typically 20 to 30% too narrow, by our tests."], "caution": "The crystal's structure or ground state is in some doubt; see the notes after the results.", "structure": {"cell": {"a": 7.684, "b": 6.912, "c": 10.045}, "sites": [["Sr", "4a", 0.1056, 0.0414, 0], ["Te", "4a", 0.04, 0.5381, 0.214], ["S", "4a", 0.0368, 0.3576, 0.4965], ["S", "4a", 0.1714, 0.8205, 0.3036], ["S", "4a", 0.2058, 0.8431, 0.6833]], "relaxed_in": "r²SCAN+rVV10", "starting_structure": "a calculated one from the Alexandria database"}, "values": {"electron_frohlich_coupling": 1.34, "electron_polaron_binding_meV": 38, "electron_polaron_mass_m_e": 0.7, "hole_frohlich_coupling": 1.19, "hole_polaron_binding_meV": 34, "hole_polaron_mass_m_e": 0.57, "mean_longitudinal_polar_phonon_meV": 28}, "ground_state": {"method": "r²SCAN+rVV10", "program": "dft", "energy_above_hull_meV_per_atom": 25, "magnetic_order": "none"}, "notes_on_the_results": {"notes": ["ε∞ is 6.61 and ε₀ is 13.7, and 1/ε∞ − 1/ε₀, as a mean over directions, is 0.0778. The longitudinal polar modes that screen most lie between 12 and 45 meV. One mean stands for them only roughly.", "Electrons, at Γ: the conductivity mass is 0.53, and α uses ⟨√m⟩² = 0.55. Summed over the polar modes, α is 1.34, and with a mean phonon of 28 meV the length √(ħ/2mω) is 15.8 Å. The polaron is bound by 37.8 meV, and its mass is 0.70. With the band's anisotropy, the coupling adds to the polaron's mass, to first order, as α = 1.52 would in a round band. By direction and band, the masses run from about 0.26 to 1.6 or more, so one mass stands for them only roughly.", "Holes, at Γ: the conductivity mass is 0.46, and α uses ⟨√m⟩² = 0.44. Summed over the polar modes, α is 1.19, and with a mean phonon of 28 meV the length √(ħ/2mω) is 17.5 Å. The polaron is bound by 33.7 meV, and its mass is 0.57.", "Each band within 0.12 eV of an edge is calculated out to 0.4 Å⁻¹ from it, and interpolated smoothly between the calculated directions. The conductivity mass is from the carriers' mean squared speed in those bands, by Boltzmann's weights. Their kT is set to two fifths of the phonons' energy, so that a parabolic band's current would be carried at that energy.", "For the coupling and the range of masses, a band is taken as a parabola in each direction, which understates α and the polaron's mass where it flattens further out. Where it doesn't reach the phonons' energy, the parabola is fitted where it comes nearest to that, and is rough. In the coupling, a split-off band counts by its Boltzmann factor at 300 K, or is left out if it's over 0.04 eV away and flat in some direction. A polaron's mass is the conductivity mass times the factor that Feynman's whole solution gives for the ellipsoid that best fits its band.", "The remaining notes are on the crystal's structure and ground state.", "The crystal lies 25 meV per atom above another structure of this formula, one built by analogy with a form of SrSnS₃, in space group P2_12_12_1."]}, "run_times": {"this_property": ["r²SCAN+rVV10 finite-difference Γ-point phonons with their ground state (20 atoms, 36 k-points): 2.1 min on 16 vCPUs (AMD EPYC).", "r²SCAN DFPT permittivity and Born charges with their ground state (20 atoms, 36 k-points, 100-point k-mesh for the density and further k-points of its own for the field's response): 2.1 min on 16 vCPUs (AMD EPYC).", "r²SCAN+rVV10 single point with band energies (20 atoms, 24 k-points, bands at 56 k-points): 27 s on 16 vCPUs (AMD EPYC).", "Together these used 75 vCPU-minutes."]}}